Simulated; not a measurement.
{"formula": "C10H11N3O3", "space_group": "P-1", "property": "band gap", "method": {"name": "HSE06, without phonons or spin–orbit coupling, but for the values that name the coupling", "program": "dft", "known_error": ""}, "notes": ["HSE06's band edges were sought on its k-mesh, at points where the ground state's bands lie at or near their edges, and where its own levels pointed to a narrower gap. So a place that symmetry doesn't fix is usually taken from those bands, and is only rough.", "Coordinates of k are in the reciprocal axes of the conventional cell."], "values": {"band_gap_eV": 3.24, "gap_type": "indirect", "valence_top_at": "Γ", "conduction_bottom_at": "near k = (0.36, −0.33, 0.19)", "least_direct_gap_eV": 3.34, "least_direct_gap_at": "Γ", "band_gap_with_spin_orbit_eV": 3.24}, "structure": {"cell": {"a": 5.003, "b": 7.976, "c": 12.633, "alpha": 90.52, "beta": 97.65, "gamma": 104.51}, "sites": [["C", "2i", 0.0103, 0.2836, 0.0637], ["C", "2i", 0.0576, 0.431, 0.2648], ["C", "2i", 0.1749, 0.7067, 0.7764], ["C", "2i", 0.1982, 0.6277, 0.6121], ["C", "2i", 0.2061, 0.7832, 0.8776], ["C", "2i", 0.2006, 0.1965, 0.5912], ["C", "2i", 0.242, 0.4199, 0.1017], ["C", "2i", 0.2673, 0.4957, 0.2022], ["C", "2i", 0.4193, 0.1182, 0.309], ["C", "2i", 0.5017, 0.0529, 0.6862], ["H", "2i", 0.0242, 0.1741, 0.5277], ["H", "2i", 0.1335, 0.2247, 0.6671], ["H", "2i", 0.2768, 0.628, 0.5363], ["H", "2i", 0.2673, 0.1164, 0.2383], ["H", "2i", 0.3808, 0.8886, 0.91], ["H", "2i", 0.4191, 0.0791, 0.7593], ["H", "2i", 0.3116, 0.8422, 0.3197], ["H", "2i", 0.3291, 0.1409, 0.3801], ["H", "2i", 0.4033, 0.4635, 0.0525], ["H", "2i", 0.3644, 0.3091, 0.574], ["H", "2i", 0.4479, 0.5995, 0.2316], ["O", "2i", 0.1907, 0.2644, 0.9064], ["O", "2i", 0.2012, 0.9155, 0.0748], ["O", "2i", 0.2974, 0.0441, 0.5963], ["N", "2i", 0.0007, 0.7937, 0.0416], ["N", "2i", 0.037, 0.4772, 0.3675], ["N", "2i", 0.336, 0.7391, 0.6949]], "relaxed_in": "r²SCAN+rVV10", "starting_structure": "a measured one from the Crystallography Open Database"}, "ground_state": {"method": "r²SCAN+rVV10", "program": "dft", "energy_above_hull_meV_per_atom": 336, "band_gap_eV": 2.41, "magnetic_order": "none"}, "notes_on_the_results": {"notes": ["Spin–orbit coupling doesn't change the gap in r²SCAN on this structure, and so is taken not to change HSE06's.", "The remaining notes are on the crystal's structure and ground state.", "Its volume ends 8% smaller than in the measured structure from which it began. The calculation leaves out thermal and zero-point expansion."]}, "run_times": {"this_property": ["HSE06 single point with band energies (54 atoms, 30 k-points, bands at 9 k-points): 45 s on 32 vCPUs (Intel Xeon).", "r²SCAN single point, 2 runs (54 atoms): 13 s (24 k-points) and 27 s (100 k-points) on 16 vCPUs (Intel Xeon).", "r²SCAN single point with band energies, 3 runs (54 atoms, 24 k-points): from 9 s (bands at 15 k-points) to 50 s (bands at 82 k-points) on 16 vCPUs, summing to 69 s.", "r²SCAN+SOC single point with band energies (54 atoms, 24 k-points, with a search for the band edges over many further k-points): 26 s on 16 vCPUs (Intel Xeon).", "Together these used 60 vCPU-minutes.", "Of these, the runs added for a study of the band edges with spin–orbit coupling (methods run: r²SCAN, r²SCAN+SOC) used 36 vCPU-minutes.", "A calculation may also rest on runs that weren't added for it."]}}